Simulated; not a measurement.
{"formula": "BaCuBi3", "space_group": "Pmn2_1", "property": "Bader charges", "method": {"name": "r²SCAN+rVV10, with Bader's analysis of the density", "program": "our DFT code", "known_error": "In our tests on over 100 crystals, our DFT code's and VASP's mean charges of an element differed by 0.01 e in the median, and by about 0.3 e at most, in perchlorates, where our DFT code's match a calculation with all the electrons."}, "notes": ["Sites are numbered by element in the order of the structure's list, and are given only where an element's atoms differ by 0.05 e or more.", "A Bader charge is not an oxidation state: in a salt it's usually smaller, and in an alloy it also counts how the atoms share the space.", "Our own script averages the atoms' charges, and gives any maximum of the density on a bond between two like atoms of a non-metal or metalloid to those atoms.", "Electrons between the atoms, as in an electride, count as an atom's unless the density has a maximum there.", "The values leave out spin–orbit coupling."], "values": {"mean_charges_e": {"Ba": 1.24, "Cu": -0.17, "Bi": -0.36}, "charges_of_unlike_sites_e": {"Bi1": -0.45, "Bi2": -0.31}, "mean_basin_volumes_Å3": {"Ba": 27.8, "Cu": 17.7, "Bi": 35.3}}, "structure": {"cell": {"a": 6.992, "b": 6.537, "c": 6.621}, "sites": [["Ba", "2a", 0, 0.1582, 0], ["Cu", "2a", 0, 0.6202, 0.2714], ["Bi", "2a", 0, 0.901, 0.5547], ["Bi", "4b", 0.2424, 0.3381, 0.4595]], "relaxed_in": "r²SCAN+rVV10", "starting_structure": "a calculated one from the Alexandria database"}, "ground_state": {"method": "r²SCAN+rVV10", "program": "our DFT code", "energy_above_hull_meV_per_atom": 131, "magnetic_order": "none"}, "run_times": {"this_property": ["Our DFT code, r²SCAN+rVV10 single point with Bader charges (10 atoms, 300 k-points): 16 s on 16 vCPUs (AMD EPYC)."]}}